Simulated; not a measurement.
{"formula": "CoRh4Ge2", "space_group": "R-3m", "property": "magnetic ground state among collinear orders", "method": {"name": "r²SCAN", "program": "dft", "known_error": "On metals of V to Ni other than oxides and halides in our tests, it told rightly whether a magnet has a net moment or is an antiferromagnet in 82 of 96, made strong magnets' net moments 14% too large on average, and gave moments to 13 of 22 that have no magnetic order. Its competing phases and elements may have used any of our builds. Put on one zero, their energies agreed within 0.13 meV per atom in nine of ten, but about one magnetic run in fifty ended in another state."}, "notes": ["The moments are spins alone, and a site's is that within a sphere whose radius is about 0.4 of its atom's shortest bond.", "A label such as Rh1 counts that element's sites, in the structure's order.", "r²SCAN puts the magnetic metals Cr, Fe and Co too low in energy beside many of their compounds, so one that has been made can seem unstable, most of all where that element is among its competing phases.", "Plain r²SCAN's moments in the antiferromagnetic metals that we tested were about right where the measured ones are large, but 1 to 2 μB too high where those are about 2 μB or less. Plain r²SCAN also gives moments, small or large, to many metals that have no magnetic order."], "caution": "Some of these results are doubtful; see the notes after them.", "values": {"magnetic_order": "antiferromagnetic", "kind_of_order_is_decided_in_this_method": true, "net_moment_μB_per_formula_unit": 0.0, "site_moments_μB": {"Co": [1.95, -1.95], "Rh1": [0.11, -0.11], "Rh2": [0.28, -0.28]}, "list_of_orders": [{"order": "the ground state's order (spins opposed in none of the Co–Co pairs at 4.13 Å and half at 7.15 Å)", "energy_meV_per_magnetic_atom": -39}, {"order": "parallel spins", "energy_meV_per_magnetic_atom": 0}, {"order": "spins opposed in 2/3 of the Co–Co pairs at 4.13 Å and 2/3 at 7.15 Å", "energy_meV_per_magnetic_atom": 16.5}, {"order": "spins opposed in 2/3 of the Co–Co pairs at 4.13 Å and half at 7.15 Å", "energy_meV_per_magnetic_atom": 18.7}]}, "structure": {"cell": {"a": 4.12, "c": 20.292}, "sites": [["Co", "3a", 0, 0, 0], ["Rh", "6c", 0, 0, 0.1253], ["Rh", "6c", 0, 0, 0.3751], ["Ge", "6c", 0, 0, 0.2473]], "relaxed_in": "r²SCAN", "starting_structure": "a calculated one from the Alexandria database"}, "ground_state": {"method": "r²SCAN", "program": "dft", "energy_above_hull_meV_per_atom": 39}, "notes_on_the_results": {"notes": ["By their coarse meshes of k-points, the list's energies can be several meV off.", "Spins are parallel out to 7.14 Å, and opposed in all of the Co–Co pairs at 7.17 Å and in none at 8.24 Å. The spins form alternating (001) layers, 6.8 Å apart.", "This is the lowest state found from seven collinear starts. The list's distances and energies, per Co, are from rougher runs with fewer k-points, on the structure relaxed from parallel spins. With the two compared states relaxed and with the full k-points, this state lies 39 meV per Co below parallel spins. The list leaves out further states, from +30 up."]}}